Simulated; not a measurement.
{"material": "Zn(0001) on NbB(111) (CrB structure)", "family": "metal films on borides", "design": {"metal": "Zn(0001)", "substrate": "NbB(111)"}, "interface": "Zn(0001) on NbB(111) (CrB structure)", "metal_structure": "hcp", "model": "A clean film on a clean face, at 0 K. It is strained to a common cell with at least six of its atoms to a layer, and never to a smaller one or a multiple of that, even where the two lattices match, so it usually meets the face at many different sites. The work of adhesion is the work to part them, or twice the metal's surface energy if that is less. The contact angle follows from it by the Young–Dupré equation.", "method": "r²SCAN+rVV10 with PAW at 450 eV, in the DFT code. The learned potential PET-MAD searched for the face's reconstruction and the film's placing, and DFT relaxed the lowest that it found, with the ceramic's lower half held and the film's outer layers rigid. There is no dipole correction. Each material's crystal and surface energy, and an insulator's band edges, were calculated once beforehand, and aren't among this design's timed runs.", "check_against_measurements": {"summary": "The work of adhesion was compared with published wetting, mostly read at second hand (Samsonov 1973, Passerone 2006 and 2007, and others). Nearly all is of liquid drops, whose works were divided by 0.78, the median ratio of the liquids' measured tensions to the calculated surface energies. On 18 pairs, changes were 1.21 J/m² off, against 1.36 for predicting none. All 18 were calculated to wet fully, though 13 were measured at over 90°, perhaps on oxidised faces. Each value is then twice the metal's surface energy, whatever the substrate. With one disputed pair, Cu on TiB₂, the method is no better than predicting no change. The height is unchecked. Those pairs are all on TiB₂, ZrB₂ and HfB₂, so the other borides are unchecked, as are films of Sb, Bi and compounds.", "properties": {"work of adhesion": {"bar": "missed, with an error in a change of 1.21 J/m² where at most 0.45 was allowed, and 55% of signs right where 80% were needed", "least_change_taken_as_resolved": "1.3 J/m²"}}}, "work_of_adhesion_J_per_m2": 1.15, "work_to_part_J_per_m2": 2.59, "work_to_part_before_sides_relax_J_per_m2": 3.22, "work_to_part_by_PET_MAD_J_per_m2": 2.63, "contact_angle_degrees": 0, "metal_surface_energy_J_per_m2": 0.58, "ceramic_surface_energy_mean_of_both_faces_J_per_m2": 3.44, "first_layer_above_highest_ceramic_atom_angstrom": 1.89, "first_layer_to_nearest_ceramic_atom": {"Zn–B": {"least_angstrom": 2.22, "mean_angstrom": 2.51}, "Zn–Nb": {"least_angstrom": 2.67, "mean_angstrom": 2.78}}, "in_the_top_angstrom_of_a_cell_of_the_bare_face": "2 B and 2 Nb", "area_angstrom2": 41.2, "film_principal_strains": [0.0082, -0.0162], "angle_as_laid_between_film_shortest_in_plane_bond_and_face_shortest_repeat_degrees": 29.3, "k_mesh": [6, 3, 1], "crystals": ["NbB is indexed in Cmcm, with a = 3.293 Å, b = 8.729 Å, c = 3.163 Å, as DFT relaxed it. It started from the Crystallography Open Database's entry 1511254, which PET-MAD relaxed first."], "structure_relaxed_by_PET_MAD": {"cell_angstrom": [[1.162, 4.416, 0.0], [-8.168, 4.416, 0.0], [0.0, 0.0, 27.876]], "elements": ["B", "B", "Nb", "Nb", "Nb", "Nb", "B", "B", "B", "B", "Nb", "Nb", "Nb", "Nb", "B", "B", "B", "B", "Nb", "Nb", "Nb", "Nb", "B", "B", "B", "B", "Nb", "Nb", "Nb", "Nb", "B", "B", "Zn", "Zn", "Zn", "Zn", "Zn", "Zn", "Zn", "Zn", "Zn", "Zn", "Zn", "Zn", "Zn", "Zn", "Zn", "Zn", "Zn", "Zn", "Zn", "Zn", "Zn", "Zn", "Zn", "Zn", "Zn", "Zn", "Zn", "Zn"], "positions_angstrom": [[-3.428, 3.938, 5.5], [-6.93, 8.353, 5.5], [0.008, 1.892, 5.596], [-3.495, 6.308, 5.596], [-1.134, 4.568, 6.088], [-5.799, 4.568, 6.088], [-2.438, 2.542, 6.096], [-5.941, 6.957, 6.096], [-2.245, 6.068, 7.583], [-6.91, 6.068, 7.583], [-3.527, 4.048, 7.799], [-7.03, 8.464, 7.799], [-1.152, 2.288, 8.24], [-4.655, 6.704, 8.24], [-1.281, 4.683, 8.431], [-5.946, 4.683, 8.431], [-2.229, 3.78, 9.824], [-6.886, 3.785, 9.842], [-2.367, 6.177, 10.023], [-7.022, 6.184, 10.034], [0.032, 4.415, 10.432], [-4.631, 4.411, 10.467], [-1.267, 2.4, 10.641], [-4.763, 6.816, 10.682], [-2.214, 1.491, 12.0], [-5.695, 5.925, 12.026], [-2.35, 3.862, 12.199], [-7.016, 3.902, 12.249], [-0.045, 2.157, 12.696], [-3.487, 6.532, 12.768], [-0.054, 4.538, 12.71], [-4.732, 4.53, 12.788], [-1.957, 8.135, 14.784], [-1.264, 5.71, 14.238], [0.614, 6.99, 15.45], [-4.567, 8.255, 14.81], [-2.548, 10.443, 15.547], [-7.132, 8.806, 14.663], [-4.857, 10.653, 14.226], [-3.208, 8.35, 17.102], [-2.518, 5.798, 17.796], [-0.745, 7.654, 17.632], [-5.724, 9.075, 17.104], [-5.063, 6.513, 17.737], [-0.146, 5.057, 16.982], [-6.362, 11.51, 17.761], [-2.145, 7.302, 20.006], [-1.476, 4.779, 20.006], [0.355, 6.672, 20.006], [-4.644, 7.933, 20.006], [-2.813, 9.826, 20.006], [-7.144, 8.564, 20.006], [-5.313, 10.456, 20.006], [-3.201, 8.354, 22.376], [-2.532, 5.831, 22.376], [-0.701, 7.723, 22.376], [-5.7, 8.985, 22.376], [-5.032, 6.462, 22.376], [-0.032, 5.2, 22.376], [-6.369, 11.508, 22.376]]}, "structure_relaxed_by_DFT": {"cell_angstrom": [[1.162, 4.416, 0.0], [-8.168, 4.416, 0.0], [0.0, 0.0, 27.876]], "elements": ["B", "B", "Nb", "Nb", "Nb", "Nb", "B", "B", "B", "B", "Nb", "Nb", "Nb", "Nb", "B", "B", "B", "B", "Nb", "Nb", "Nb", "Nb", "B", "B", "B", "B", "Nb", "Nb", "Nb", "Nb", "B", "B", "Zn", "Zn", "Zn", "Zn", "Zn", "Zn", "Zn", "Zn", "Zn", "Zn", "Zn", "Zn", "Zn", "Zn", "Zn", "Zn", "Zn", "Zn", "Zn", "Zn", "Zn", "Zn", "Zn", "Zn", "Zn", "Zn", "Zn", "Zn"], "positions_angstrom": [[-3.428, 3.938, 5.5], [-6.93, 8.353, 5.5], [0.008, 1.892, 5.596], [-3.495, 6.308, 5.596], [-1.134, 4.568, 6.088], [-5.799, 4.568, 6.088], [-2.438, 2.542, 6.096], [-5.941, 6.957, 6.096], [-2.245, 6.068, 7.583], [-6.91, 6.068, 7.583], [-3.527, 4.048, 7.799], [-7.03, 8.464, 7.799], [-1.152, 2.288, 8.24], [-4.655, 6.704, 8.24], [-1.281, 4.683, 8.431], [-5.946, 4.683, 8.431], [-2.237, 3.788, 9.834], [-6.894, 3.795, 9.822], [-2.366, 6.18, 10.016], [-7.026, 6.186, 10.009], [0.012, 4.43, 10.419], [-4.648, 4.438, 10.458], [-1.282, 2.418, 10.62], [-4.769, 6.835, 10.648], [-2.218, 1.499, 11.984], [-5.706, 5.947, 12.006], [-2.34, 3.866, 12.265], [-7.005, 3.912, 12.229], [0.004, 2.145, 12.566], [-3.491, 6.592, 12.653], [-0.044, 4.537, 12.71], [-4.706, 4.583, 12.826], [-2.15, 7.75, 14.966], [-1.268, 5.66, 14.176], [0.351, 7.454, 14.989], [-4.599, 8.202, 14.823], [-2.62, 10.13, 15.173], [-7.026, 9.052, 14.663], [-4.91, 10.659, 14.196], [-3.246, 8.701, 17.175], [-2.503, 6.198, 17.341], [-0.732, 8.1, 17.246], [-5.733, 9.382, 17.048], [-5.087, 6.836, 17.191], [-0.075, 5.536, 16.888], [-6.382, 11.883, 17.175], [-2.155, 7.66, 19.506], [-1.486, 5.137, 19.506], [0.344, 7.03, 19.506], [-4.655, 8.291, 19.506], [-2.824, 10.184, 19.506], [-7.154, 8.922, 19.506], [-5.323, 10.814, 19.506], [-3.211, 8.712, 21.876], [-2.542, 6.189, 21.876], [-0.712, 8.081, 21.876], [-5.711, 9.343, 21.876], [-5.042, 6.82, 21.876], [-0.043, 5.558, 21.876], [-6.38, 11.866, 21.876]]}, "work_of_adhesion_is_capped": "The calculated work to part is larger than the metal's own work of cohesion, so the work of adhesion is the latter. The work to part is the interface's, and a margin of under about 0.1 J/m² doesn't settle which would break first.", "run_times": ["search of a film's placings with PET-MAD (60 atoms): 54 s on 16 vCPUs (AMD EPYC).", "r²SCAN+rVV10 relaxation of a slab, 5 runs (28 to 60 atoms): 18 to 304 s each on 16 vCPUs (AMD EPYC)."]}